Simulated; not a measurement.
{"formula": "MgCO3", "space_group": "R-3c", "property": "the cohesive energy", "method": {"name": "diffusion Monte Carlo on cohesion, starting from the crystal as relaxed in r²SCAN", "program": "QMCPACK 4.4.0; Quantum ESPRESSO 7.5", "as_run": ["QMCPACK calculated the energy by diffusion Monte Carlo, with the nodes of LDA's orbitals, for the structure that r²SCAN relaxed, and moved no atom."], "by_quantity": ["cohesive energy: diffusion Monte Carlo"], "in_general": "Fixed-node diffusion Monte Carlo on LDA's orbitals with ccECP pseudopotentials, extrapolated from two supercells and two time steps, without vibrations or spin–orbit coupling. In our tests this set-up missed twelve simple crystals' measurements without zero-point energy (Goldzak et al., 2022) by 0.05 eV per atom on average and 0.12 at most. r²SCAN's average was 0.06. This set-up missed some compounds of Ti or later groups' metals by up to 0.8. Quantum ESPRESSO gives the crystal's orbitals and size corrections, and QMCPACK its energy. The free atoms are QMCPACK's on PySCF's orbitals, or PySCF's alone for H, Li, Be, Na and Mg. Our own scripts extrapolate the energies.", "caveats": ["The error is that of the walks' statistics and of the extrapolation from two supercells to an endless crystal, with an allowance for the fixed nodes and the pseudopotentials. That allowance, 0.06 eV per atom, mostly cancels between two forms of one formula. But a run scatters by about 0.02, or about its statistical error where that is larger, and such scatter doesn't cancel."]}, "notes": ["QMCPACK calculated the energy by diffusion Monte Carlo, with the nodes of LDA's orbitals, for the structure that r²SCAN relaxed, and moved no atom.", "The error is that of the walks' statistics and of the extrapolation from two supercells to an endless crystal, with an allowance for the fixed nodes and the pseudopotentials. That allowance, 0.06 eV per atom, mostly cancels between two forms of one formula. But a run scatters by about 0.02, or about its statistical error where that is larger, and such scatter doesn't cancel. The statistical error is a chosen aim, which longer walks would lower."], "values": {"cohesive_energy_by_diffusion_Monte_Carlo_in_eV_per_atom": 5.71, "correction_by_diffusion_Monte_Carlo_to_the_cohesive_energy_in_eV_per_atom": -0.07}, "structure": {"cell": {"a": 4.636, "c": 14.949}, "sites": [["Mg", "6b", 0, 0, 0], ["C", "6a", 0, 0, 0.25], ["O", "18e", 0.277, 0, 0.25]], "relaxed_in": "r²SCAN", "starting_structure": "a measured one from the Crystallography Open Database"}, "notes_on_the_results": {"notes": ["Cohesive energy by diffusion Monte Carlo: 5.71 ± 0.07 eV per atom, from free atoms with the same pseudopotentials, without zero-point motion.", "r²SCAN itself gives 5.78 eV per atom, so the correction by diffusion Monte Carlo is −0.07 ± 0.07.", "The walks were in supercells of 10 and 60 atoms at a time step of 0.025 Ha⁻¹, and in the smaller at 0.05 too. Their cohesive energies were first corrected in LDA, by −0.007 and −0.002 eV per atom for their k-points, and by −0.727 and −0.121 for their size, after Kwee, Zhang and Krakauer (2008). The extrapolation to an endless crystal then changes the larger's by +0.030, and that to no time step by −0.065. The walks' statistics alone give an error of 0.018."], "on_the_method": {"uncertainty_of_the_calculation": {"cohesive energy": "0.07 eV per atom"}}}, "run_times": {"this_calculation": ["Quantum ESPRESSO, LDA ground states without and with the KZK finite-size correction (10 atoms, 144 k-points, 420 Ry cutoff): 2.0 min on 16 vCPUs (AMD EPYC)."]}}